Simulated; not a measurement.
{"formula": "C12H12O6P2Pb", "space_group": "C2/c", "property": "band gap under pressure", "method": {"name": "r²SCAN+rVV10, from cells of slightly less and more volume with the shape and atoms relaxed, at 0 K", "program": "dft", "known_error": "In our tests of r²SCAN on nine mostly stiff crystals without moments, the gap's dE/d ln V was on average 1.0 eV from the measured one and its dE/dP 7 meV per GPa, though a soft crystal's error per GPa can be many times that."}, "notes": ["Its molecules, chains or layers are only weakly bound to one another, so the modulus, and any slope per GPa, is rough.", "The slopes leave out spin–orbit coupling, which can change them.", "The remaining notes are on the crystal's structure and ground state.", "The gap in r²SCAN+rVV10 is typically 20 to 30% too narrow, by our tests."], "structure": {"cell": {"a": 31.244, "b": 5.463, "c": 8.229, "beta": 101.05}, "sites": [["Pb", "4e", 0, 0.079, 0.25], ["H", "8f", 0.0579, 0.3406, 0.5635], ["H", "8f", 0.1121, 0.0323, 0.6496], ["H", "8f", 0.1441, 0.393, 0.3927], ["H", "8f", 0.1899, 0.0875, 0.7738], ["H", "8f", 0.2218, 0.4499, 0.5145], ["H", "8f", 0.2452, 0.2027, 0.2057], ["C", "8f", 0.123, 0.2887, 0.0117], ["C", "8f", 0.1363, 0.0932, 0.1189], ["C", "8f", 0.1541, 0.4534, 0.9747], ["C", "8f", 0.1802, 0.063, 0.1888], ["C", "8f", 0.1979, 0.4219, 0.0441], ["C", "8f", 0.211, 0.2268, 0.1513], ["P", "8f", 0.0664, 0.3303, 0.9231], ["O", "8f", 0.0391, 0.1713, 0.0136], ["O", "8f", 0.0568, 0.2737, 0.7395], ["O", "8f", 0.0575, 0.3869, 0.4432]], "relaxed_in": "r²SCAN+rVV10", "starting_structure": "a measured one from the Crystallography Open Database"}, "values": {"gap_slope_with_pressure_meV_per_GPa": -128, "gap_slope_with_log_volume_eV": 2.38, "least_direct_gap_slope_with_log_volume_eV": 1.91, "hydrostatic_bulk_modulus_GPa": 18.5}, "ground_state": {"method": "r²SCAN+rVV10", "program": "dft", "energy_above_hull_meV_per_atom": 120, "band_gap_eV": 4.56, "band_gap_with_spin_orbit_eV": 4.54, "magnetic_order": "none"}, "notes_on_the_results": {"notes": ["With 2% less and more volume (steps of 0.02 in ln V), and the shape and atoms relaxed, the pressure changes by +0.40 and −0.34 GPa, which is a bulk modulus of 18.5 GPa. Each 1% of volume changes a by 0.32%, b by 0.55% and c by 0.18%, and the angles too.", "The r²SCAN+rVV10 gap changes by −50 meV when squeezed and by +45 meV when stretched, so dE/d ln V is 2.38 eV and dE/dP is −128.3 meV per GPa.", "The least direct gap changes by −39 meV when squeezed and by +37 meV when stretched, so its dE/d ln V is 1.91 eV and its dE/dP is −102.9 meV per GPa."]}, "run_times": {"this_property": ["r²SCAN+rVV10 relaxation in a fixed cell, 9 runs (66 atoms, 64 k-points): from 25 s (2 steps) to 76 s (7 steps) on 16 vCPUs, summing to 8.0 min.", "r²SCAN+rVV10 single point with band energies, 3 runs (66 atoms, 15 k-points, bands at 27 k-points): 14 to 20 s each on 16 vCPUs (AMD EPYC), summing to 50 s.", "Together these used 2.4 vCPU-hours."]}}